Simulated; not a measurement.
{"formula": "BaCrC", "space_group": "P4/nmm", "property": "Bader charges", "method": {"name": "r²SCAN+rVV10, with Bader's analysis of the density", "program": "our DFT code", "known_error": "In our tests on over 100 crystals, our DFT code's and VASP's mean charges of an element differed by 0.01 e in the median, and by about 0.3 e at most, in perchlorates, where our DFT code's match a calculation with all the electrons."}, "notes": ["A Bader charge is not an oxidation state: in a salt it's usually smaller, and in an alloy it also counts how the atoms share the space.", "Our own script averages the atoms' charges, and gives any maximum of the density on a bond between two like atoms of a non-metal or metalloid to those atoms.", "Electrons between the atoms, as in an electride, count as an atom's unless the density has a maximum there.", "The remaining notes are on the crystal's structure and ground state.", "r²SCAN puts the magnetic metals Cr, Fe and Co too low in energy beside many of their compounds, so one that has been made can seem unstable, most of all where that element is among its competing phases.", "r²SCAN+rVV10 can give a metal moments that are too large, or that the real one lacks, and can choose the wrong order."], "values": {"mean_charges_e": {"Ba": 0.75, "Cr": 1.05, "C": -1.7}, "mean_basin_volumes_Å3": {"Ba": 37.9, "Cr": 10.3, "C": 16.1}, "electrons_outside_the_atoms_per_formula_unit": 0.1}, "structure": {"origin_choice": 2, "cell": {"a": 3.739, "c": 9.508}, "sites": [["Ba", "2c", 0.25, 0.25, 0.2908], ["Cr", "2a", 0.75, 0.25, 0], ["C", "2c", 0.25, 0.25, 0.9188]], "relaxed_in": "r²SCAN+rVV10", "starting_structure": "a guess, made by putting other elements into a known structure and scaling its cell"}, "ground_state": {"method": "r²SCAN+rVV10", "program": "our DFT code", "energy_above_hull_meV_per_atom": 111, "magnetic_order": "antiferromagnetic"}, "notes_on_the_results": {"notes": ["The density has maxima away from the nuclei, whose 0.10 electrons per formula unit belong to no atom.", "The basins leave out 3% of the cell, where the density is under 0.001 electrons per bohr³ or belongs to no atom."]}, "run_times": {"this_property": ["Our DFT code, r²SCAN+rVV10 single point with Bader charges (12 atoms, 507 k-points, spin-polarised): 30 s on 16 vCPUs (AMD EPYC)."]}}